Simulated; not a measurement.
{"formula": "K2CdNp3O12", "space_group": "P-1", "property": "orbital make-up of the electronic states", "method": {"name": "r²SCAN+U (U = 1 eV on Np), with Löwdin's projections of the states", "program": "dft", "known_error": "We haven't tested it with a U on an f shell, and without a U another choice of orbitals often changes a share by 10 to 60% of itself, and typically moves a centre by 0.1 eV, or by 0.3 for an early metal's d and 0.7 for a metal's p."}, "notes": ["The DFT code projects the states on free atoms' orbitals, made orthogonal by Löwdin's method, and our own script averages over energy, so counts and shares are approximate.", "A shell's centre is the mean energy of the middle 80% of its filled states, over all its element's atoms, and its marks are the means around their 10% and 90% points. Its count includes its share of the bonds, so a formally empty shell has one too.", "What a shell has below the lowest energy that is counted, as in the 2s bands of N, O and F, is left out, so its count can be short.", "In our tests against measurement (in arXiv:1505.05245 and arXiv:2007.11150), r²SCAN put the d states of Zn and Cd 1.6 to 3.2 eV too high.", "Energies are from the valence-band top, and states are counted down to −12 eV, or −17 for K 3p and Cd 4d. A shell may have gaps between its marks, so its centre is a mean and needn't be a level. Weight in a distant band can pull a mark far out, and the centre too.", "The U lowers the filled states of the shell that it acts on and raises the empty ones, so these figures depend on its size.", "In reality the 5f states of Np are much changed by spin–orbit coupling and by correlation, which are left out, so their figures are only a rough guide.", "The shares of the highest filled and the lowest empty state are means over any states that are degenerate with them. Those within 0.3 eV can differ, since a flatter band nearby can outweigh that state.", "The rest of the states lies in shells that aren't named, such as most elements' outer s, or in no orbital, as between the atoms. Most metals' empty p shells aren't projected on, so their neighbours' counts and shares take in part of that weight.", "The d shell of Np is wide enough to take in part of the neighbours' states, so its weight in the filled states can be too high.", "The remaining notes are on the crystal's structure and ground state.", "The ground state's moments on neptunium are the spins alone, without the orbital moments that spin–orbit coupling brings. The real moments on neptunium, and their order, may be quite different, or they may vanish.", "With spin–orbit coupling a gap in r²SCAN+U is usually too narrow, so it needn't be nearer the real one than the gap without.", "r²SCAN+U can choose the wrong magnetic order, or give one to a crystal that really has none.", "With a U, an order of the f orbitals can distort a crystal far more than it really does."], "caution": "The crystal's structure or ground state is in some doubt; see the notes after the results.", "values": {"filled_shells": {"K 3p": {"electrons_per_atom": 6.0, "centre_eV": -12.47, "lower_mark_eV": -12.5, "upper_mark_eV": -12.4}, "Cd 4d": {"electrons_per_atom": 9.9, "centre_eV": -6.53, "lower_mark_eV": -6.8, "upper_mark_eV": -4.8}, "Np 6d": {"electrons_per_atom": 1.7, "centre_eV": -3.38, "lower_mark_eV": -4.4, "upper_mark_eV": -2.1}, "Np 5f": {"electrons_per_atom": 3.5, "centre_eV": -1.89, "lower_mark_eV": -3.3, "upper_mark_eV": -0.2}, "O 2p": {"electrons_per_atom": 4.5, "centre_eV": -2.32, "lower_mark_eV": -4.1, "upper_mark_eV": -0.6}}, "shares_within_0.3_eV_of_the_valence_band_top_percent": {"O 2p": 51, "Np 5f": 42, "the rest": 6}, "shares_within_0.3_eV_of_the_conduction_band_bottom_percent": {"Np 5f": 98, "O 2p": 1}, "shares_of_the_highest_filled_state_percent": {"O 2p": 69, "Np 5f": 20, "the rest": 10}, "shares_of_the_lowest_empty_state_percent": {"Np 5f": 99}, "other_spins_edge_below_the_valence_band_top_eV": 0.03, "other_spins_edge_above_the_conduction_band_bottom_eV": 0.01, "top_and_bottom_have_opposite_spins": false}, "structure": {"cell": {"a": 7.569, "b": 7.675, "c": 7.732, "alpha": 62.69, "beta": 63.36, "gamma": 63.35}, "sites": [["K", "2i", 0.4664, 0.6744, 0.695], ["Cd", "1a", 0, 0, 0], ["Np", "1b", 0, 0, 0.5], ["Np", "1c", 0, 0.5, 0], ["Np", "1d", 0.5, 0, 0], ["O", "2i", 0.0687, 0.6718, 0.7082], ["O", "2i", 0.082, 0.0556, 0.6583], ["O", "2i", 0.089, 0.6581, 0.0515], ["O", "2i", 0.2899, 0.9238, 0.3346], ["O", "2i", 0.3221, 0.3023, 0.9302], ["O", "2i", 0.341, 0.9318, 0.9229]], "relaxed_in": "r²SCAN+U (U = 1 eV on Np)", "starting_structure": "a calculated one from the Alexandria database"}, "ground_state": {"method": "r²SCAN+U", "program": "dft", "energy_above_hull_meV_per_atom": 100, "magnetic_order": "ferromagnetic", "kind_of_order_is_decided_in_this_method": false}, "notes_on_the_results": {"notes": ["The highest energy at which K 3p holds most of the states is −12.32 eV, and the next band begins 5.35 eV above that.", "The remaining notes are on the crystal's structure and ground state.", "The crystal's relaxation moved far from the starting structure.", "The crystal's relaxation began in space group R-3m with 18 atoms in the primitive cell, and didn't keep that symmetry.", "The magnetic order is undecided, since the lowest states are too close to rank with confidence. The spins lie 7.6 Å or more apart and hardly couple, so they would be paramagnetic at all but the lowest temperatures.", "The electrons with a U may settle in several states, and this is the lowest that a search found in this cell."]}, "run_times": {"this_property": ["r²SCAN+U single point with density of states (18 atoms, 4×4×4 k-mesh, 9×9×9 k-mesh for the density of states, spin-polarised): 3.0 min on 16 vCPUs (Intel Xeon)."]}}